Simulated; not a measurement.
{"formula": "Pb3Bi2S6", "space_group": "C2/m", "property": "band gap", "method": {"name": "HSE06, without phonons or spin–orbit coupling, but for the values that name the coupling", "program": "dft", "known_error": "In our tests on 56 compounds of Tl, Pb or Bi, HSE06 without spin–orbit coupling missed the measured gap by 0.5 eV on average, and was usually too wide."}, "notes": ["The change that spin–orbit coupling makes to the gap is from HSE06 made self-consistent with it.", "The gap with the coupling is the one to compare with measurement.", "In our tests on 16 gaps under 4 eV, HSE06 with the coupling was 0.2 eV narrower than measured on average, and it can be 1 eV narrower in an ionic crystal.", "Coordinates of k are in the reciprocal axes of the conventional cell.", "The remaining notes are on the crystal's structure and ground state.", "The ground state's two gaps alone don't show whether spin–orbit coupling has inverted the bands."], "caution": "Some of these results are doubtful; see the notes after them.", "structure": {"cell": {"a": 13.523, "b": 4.074, "c": 20.939, "beta": 92.71}, "sites": [["Pb", "4i", 0.0775, 0, 0.3643], ["Pb", "4i", 0.1742, 0, 0.7639], ["Pb", "4i", 0.3643, 0, 0.0456], ["Bi", "4i", 0.0959, 0, 0.1352], ["Bi", "4i", 0.3589, 0, 0.4506], ["S", "2a", 0, 0, 0], ["S", "2c", 0, 0, 0.5], ["S", "4i", 0.1829, 0, 0.2504], ["S", "4i", 0.266, 0, 0.8977], ["S", "4i", 0.2697, 0, 0.5822], ["S", "4i", 0.4356, 0, 0.3358], ["S", "4i", 0.464, 0, 0.1637]], "relaxed_in": "r²SCAN+rVV10", "starting_structure": "a calculated one from the Materials Project"}, "values": {"band_gap_eV": 1.01, "gap_type": "direct", "valence_top_at": "zone-boundary point k = (1, 0, 0)", "conduction_bottom_at": "zone-boundary point k = (1, 0, 0)", "least_direct_gap_eV": 1.01, "band_gap_with_spin_orbit_eV": 0.47, "least_direct_gap_with_spin_orbit_eV": 0.47}, "ground_state": {"method": "r²SCAN+rVV10", "program": "dft", "energy_above_hull_meV_per_atom": 4, "band_gap_eV": 0.76, "band_gap_with_spin_orbit_eV": 0.26, "magnetic_order": "none"}, "notes_on_the_results": {"notes": ["In so narrow a gap the coupling may have inverted the bands, which this calculation doesn't check."]}, "run_times": {"this_property": ["HSE06 single point with band energies (22 atoms, 20 k-points, bands at 5 k-points): 73 s on 32 vCPUs (AMD EPYC).", "HSE06 single point with band energies (22 atoms, 15 k-points, bands at 7 k-points): 39 s on 16 vCPUs (AMD EPYC).", "HSE06+SOC single point (22 atoms, 20 k-points): 4.8 min on 32 vCPUs (AMD EPYC).", "HSE06+SOC single point with band energies (22 atoms, 20 k-points, bands at 5 k-points): 13 min on 16 vCPUs (AMD EPYC).", "Together these used 6.7 vCPU-hours."]}}